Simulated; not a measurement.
{"formula": "CaNiVO(PO4)2", "space_group": "Pnma", "property": "infrared spectrum", "method": {"name": "r²SCAN+U (U = 2.4 eV on Ni and 1 eV on V), from the harmonic vibrations at Γ and the Born charges, with those charges from Berry phases, and with the electronic permittivity in HSE06", "program": "dft", "known_error": "In our tests of r²SCAN on 200 measured infrared and Raman lines of 41 crystals, half of the frequencies were within 1.6% and nine in ten within 7%, soft ones worst, but no intensity was compared with a measurement; none of those tests was on a magnet."}, "notes": ["In our tests HSE06's electronic permittivity was 5% below the measured one in MnO, and 7 to 25% below PBEsol+U's in four oxides.", "By symmetry, the optical modes are 24Ag + 15B1g + 24B2g + 15B3g, seen in Raman spectra alone; 26B1u + 17B2u + 26B3u, seen in infrared spectra alone; and 18Au, seen in neither.", "Only a few kinds of bond are examined in naming a mode's motion, so it may also stretch others.", "The magnetic order has less symmetry than the atoms, and the modes are averaged over its domains, so any splitting that it causes is left out.", "The lines are at their harmonic, transverse frequencies. Stability away from Γ wasn't calculated. Intensities are areas, averaged over directions and for a mole of the formula as it's written. A relative one has the largest as 100, and is null where symmetry forbids the line. Brackets give the direction of the field that is absorbed. Only the main shares of the kinetic energy are given.", "The remaining notes are on the crystal's structure and ground state.", "In our tests on oxides, the gap in r²SCAN with a U missed measured ones by 0.5 eV on average, and was about as often too wide as too narrow.", "r²SCAN+U can choose the wrong magnetic order, or give one to a crystal that really has none."], "structure": {"cell": {"a": 14.109, "b": 6.402, "c": 7.348}, "sites": [["Ca", "4c", 0.219, 0.25, 0.1212], ["Ni", "4a", 0, 0, 0], ["V", "4c", 0.1179, 0.25, 0.656], ["P", "4c", 0.3095, 0.25, 0.6173], ["P", "4c", 0.4366, 0.25, 0.1465], ["O", "4c", 0.0132, 0.25, 0.4969], ["O", "4c", 0.0631, 0.25, 0.8581], ["O", "4c", 0.2322, 0.25, 0.4655], ["O", "4c", 0.2461, 0.25, 0.7906], ["O", "4c", 0.4835, 0.25, 0.3342], ["O", "8d", 0.1302, 0.5519, 0.1115], ["O", "8d", 0.1308, 0.5608, 0.6299]], "relaxed_in": "r²SCAN+U (U = 2.4 eV on Ni and 1 eV on V)", "starting_structure": "a measured one from the Crystallography Open Database"}, "values": {"infrared_active_lines": 69, "strongest_line_cm-1": 980, "its_intensity_km_per_mol": 1516, "total_intensity_km_per_mol": 11928, "highest_polar_longitudinal_frequency_cm-1": 1251, "lines": [{"frequency_cm-1": 49, "symmetry": "B3u (∥ a)", "relative_intensity": 0, "raman_active": false, "kinetic_energy": "O 53%, Ni 24%, P 15%"}, {"frequency_cm-1": 67, "symmetry": "B1u (∥ c)", "relative_intensity": 0, "raman_active": false, "kinetic_energy": "O 52%, Ca 16%"}, {"frequency_cm-1": 82, "symmetry": "Ag", "relative_intensity": null, "raman_active": true, "kinetic_energy": "O 58%, P 21%, Ca 20%"}, {"frequency_cm-1": 83, "symmetry": "Au", "relative_intensity": null, "raman_active": false, "kinetic_energy": "O 39%, Ni 26%"}, {"frequency_cm-1": 85, "symmetry": "B2g", "relative_intensity": null, "raman_active": true, "kinetic_energy": "Ca 40%, O 38%, P 20%"}, {"frequency_cm-1": 95, "symmetry": "Ag", "relative_intensity": null, "raman_active": true, "kinetic_energy": "Ca 63%, O 28%"}, {"frequency_cm-1": 95, "symmetry": "B3u (∥ a)", "relative_intensity": 0, "raman_active": false, "kinetic_energy": "Ca 45%, O 23%"}, {"frequency_cm-1": 103, "symmetry": "B3g", "relative_intensity": null, "raman_active": true, "kinetic_energy": "O 38%, Ca 35%, P 16%"}, {"frequency_cm-1": 111, "symmetry": "B1u (∥ c)", "relative_intensity": 11, "raman_active": false, "kinetic_energy": "Ca 74%"}, {"frequency_cm-1": 114, "symmetry": "Au", "relative_intensity": null, "raman_active": false, "kinetic_energy": "O 39%, Ca 22%"}, {"frequency_cm-1": 116, "symmetry": "B3g", "relative_intensity": null, "raman_active": true, "kinetic_energy": "O 97%"}, {"frequency_cm-1": 118, "symmetry": "B1g", "relative_intensity": null, "raman_active": true, "kinetic_energy": "O 73%, Ca 17%"}, {"frequency_cm-1": 119, "symmetry": "B3u (∥ a)", "relative_intensity": 0, "raman_active": false, "kinetic_energy": "O 55%, Ca 33%"}, {"frequency_cm-1": 123, "symmetry": "B2g", "relative_intensity": null, "raman_active": true, "kinetic_energy": "O 66%, Ca 26%"}, {"frequency_cm-1": 128, "symmetry": "B2u (∥ b)", "relative_intensity": 1, "raman_active": false, "kinetic_energy": "O 56%, Ni 22%"}, {"frequency_cm-1": 130, "symmetry": "B1u (∥ c)", "relative_intensity": 3, "raman_active": false, "kinetic_energy": "O 60%, P 19%"}, {"frequency_cm-1": 133, "symmetry": "B1g", "relative_intensity": null, "raman_active": true, "kinetic_energy": "O 57%, Ca 29%"}, {"frequency_cm-1": 135, "symmetry": "Ag", "relative_intensity": null, "raman_active": true, "kinetic_energy": "O 72%"}, {"frequency_cm-1": 137, "symmetry": "B2u (∥ b)", "relative_intensity": 1, "raman_active": false, "kinetic_energy": "O 51%, Ni 22%"}, {"frequency_cm-1": 139, "symmetry": "B2g", "relative_intensity": null, "raman_active": true, "kinetic_energy": "O 44%, Ca 40%"}, {"frequency_cm-1": 145, "symmetry": "Au", "relative_intensity": null, "raman_active": false, "kinetic_energy": "Ni 44%, O 44%"}, {"frequency_cm-1": 154, "symmetry": "B1g", "relative_intensity": null, "raman_active": true, "kinetic_energy": "O 59%, V 22%"}, {"frequency_cm-1": 160, "symmetry": "B1u (∥ c)", "relative_intensity": 2, "raman_active": false, "kinetic_energy": "O 54%, Ca 19%, P 19%"}, {"frequency_cm-1": 160, "symmetry": "B3u (∥ a)", "relative_intensity": 0, "raman_active": false, "kinetic_energy": "O 57%, P 24%, Ca 18%"}, {"frequency_cm-1": 164, "symmetry": "Ag", "relative_intensity": null, "raman_active": true, "kinetic_energy": "O 51%, Ca 25%, P 21%"}, {"frequency_cm-1": 165, "symmetry": "B3g", "relative_intensity": null, "raman_active": true, "kinetic_energy": "O 49%, V 23%, Ca 19%"}, {"frequency_cm-1": 166, "symmetry": "B2g", "relative_intensity": null, "raman_active": true, "kinetic_energy": "O 47%, Ca 35%, P 17%"}, {"frequency_cm-1": 166, "symmetry": "Au", "relative_intensity": null, "raman_active": false, "kinetic_energy": "Ni 47%, O 42%"}, {"frequency_cm-1": 166, "symmetry": "B2u (∥ b)", "relative_intensity": 0, "raman_active": false, "kinetic_energy": "Ni 65%, O 18%"}, {"frequency_cm-1": 174, "symmetry": "B2u (∥ b)", "relative_intensity": 0, "raman_active": false, "kinetic_energy": "Ni 45%, O 36%"}, {"frequency_cm-1": 182, "symmetry": "B3g", "relative_intensity": null, "raman_active": true, "kinetic_energy": "O 82%"}, {"frequency_cm-1": 183, "symmetry": "B1u (∥ c)", "relative_intensity": 6, "raman_active": false, "kinetic_energy": "Ni 51%, O 35%"}, {"frequency_cm-1": 184, "symmetry": "B1g", "relative_intensity": null, "raman_active": true, "kinetic_energy": "O 75%"}, {"frequency_cm-1": 185, "symmetry": "Au", "relative_intensity": null, "raman_active": false, "kinetic_energy": "Ni 61%, O 26%"}, {"frequency_cm-1": 191, "symmetry": "Ag", "relative_intensity": null, "raman_active": true, "kinetic_energy": "Ca 43%, O 30%, P 16%"}, {"frequency_cm-1": 192, "symmetry": "B2g", "relative_intensity": null, "raman_active": true, "kinetic_energy": "O 64%, V 19%"}, {"frequency_cm-1": 197, "symmetry": "Au", "relative_intensity": null, "raman_active": false, "kinetic_energy": "O 73%, Ni 17%"}, {"frequency_cm-1": 199, "symmetry": "B1u (∥ c)", "relative_intensity": 0, "raman_active": false, "kinetic_energy": "Ni 38%, O 30%"}, {"frequency_cm-1": 202, "symmetry": "B3u (∥ a)", "relative_intensity": 0, "raman_active": false, "kinetic_energy": "Ca 41%, O 29%, Ni 21%"}, {"frequency_cm-1": 212, "symmetry": "B2u (∥ b)", "relative_intensity": 0, "raman_active": false, "kinetic_energy": "Ni 50%, O 47%"}, {"frequency_cm-1": 216, "symmetry": "B3u (∥ a)", "relative_intensity": 10, "raman_active": false, "kinetic_energy": "Ni 47%, Ca 29%, O 17%"}, {"frequency_cm-1": 217, "symmetry": "B2g", "relative_intensity": null, "raman_active": true, "kinetic_energy": "O 60%, P 25%"}, {"frequency_cm-1": 218, "symmetry": "B1g", "relative_intensity": null, "raman_active": true, "kinetic_energy": "O 79%"}, {"frequency_cm-1": 219, "symmetry": "B1u (∥ c)", "relative_intensity": 9, "raman_active": false, "kinetic_energy": "O 34%, Ca 28%, Ni 26%"}, {"frequency_cm-1": 228, "symmetry": "Ag", "relative_intensity": null, "raman_active": true, "kinetic_energy": "O 56%, P 17%, Ca 15%"}, {"frequency_cm-1": 234, "symmetry": "B3u (∥ a)", "relative_intensity": 3, "raman_active": false, "kinetic_energy": "O 48%, Ni 29%, P 15%"}, {"frequency_cm-1": 240, "symmetry": "B3g", "relative_intensity": null, "raman_active": true, "kinetic_energy": "O 70%, P 15%"}, {"frequency_cm-1": 243, "symmetry": "B2u (∥ b)", "relative_intensity": 1, "raman_active": false, "kinetic_energy": "O 67%, V 19%"}, {"frequency_cm-1": 246, "symmetry": "Au", "relative_intensity": null, "raman_active": false, "kinetic_energy": "O 64%, V 22%"}, {"frequency_cm-1": 248, "symmetry": "B3u (∥ a)", "relative_intensity": 5, "raman_active": false, "kinetic_energy": "O 71%"}, {"frequency_cm-1": 250, "symmetry": "B2g", "relative_intensity": null, "raman_active": true, "kinetic_energy": "O 73%, Ca 16%"}, {"frequency_cm-1": 251, "symmetry": "Ag", "relative_intensity": null, "raman_active": true, "kinetic_energy": "O 50%, V 30%"}, {"frequency_cm-1": 253, "symmetry": "Au", "relative_intensity": null, "raman_active": false, "kinetic_energy": "O 52%, Ni 36%"}, {"frequency_cm-1": 258, "symmetry": "Ag", "relative_intensity": null, "raman_active": true, "kinetic_energy": "O 87%"}, {"frequency_cm-1": 262, "symmetry": "B2g", "relative_intensity": null, "raman_active": true, "kinetic_energy": "V 44%, O 37%"}, {"frequency_cm-1": 262, "symmetry": "B2u (∥ b)", "relative_intensity": 8, "raman_active": false, "kinetic_energy": "O 52%, Ni 31%"}, {"frequency_cm-1": 263, "symmetry": "B1u (∥ c)", "relative_intensity": 0, "raman_active": false, "kinetic_energy": "O 48%, Ni 27%, Ca 17%"}, {"frequency_cm-1": 268, "symmetry": "B1u (∥ c)", "relative_intensity": 0, "raman_active": false, "kinetic_energy": "O 77%"}, {"frequency_cm-1": 270, "symmetry": "B3u (∥ a)", "relative_intensity": 0, "raman_active": false, "kinetic_energy": "Ni 61%, O 21%, V 16%"}, {"frequency_cm-1": 270, "symmetry": "Au", "relative_intensity": null, "raman_active": false, "kinetic_energy": "O 69%, Ni 21%"}, {"frequency_cm-1": 273, "symmetry": "B2u (∥ b)", "relative_intensity": 4, "raman_active": false, "kinetic_energy": "O 85%"}, {"frequency_cm-1": 280, "symmetry": "B3g", "relative_intensity": null, "raman_active": true, "kinetic_energy": "O 90%"}, {"frequency_cm-1": 287, "symmetry": "B1u (∥ c)", "relative_intensity": 2, "raman_active": false, "kinetic_energy": "Ni 48%, O 28%, V 18%"}, {"frequency_cm-1": 289, "symmetry": "B3u (∥ a)", "relative_intensity": 0, "raman_active": false, "kinetic_energy": "O 47%, Ni 34%"}, {"frequency_cm-1": 289, "symmetry": "B1g", "relative_intensity": null, "raman_active": true, "kinetic_energy": "O 82%"}, {"frequency_cm-1": 289, "symmetry": "Ag", "relative_intensity": null, "raman_active": true, "kinetic_energy": "O 79%"}, {"frequency_cm-1": 305, "symmetry": "B2g", "relative_intensity": null, "raman_active": true, "kinetic_energy": "O 66%"}, {"frequency_cm-1": 314, "symmetry": "Ag", "relative_intensity": null, "raman_active": true, "kinetic_energy": "O 61%, V 31%"}, {"frequency_cm-1": 317, "symmetry": "B3u (∥ a)", "relative_intensity": 2, "raman_active": false, "kinetic_energy": "O 60%, Ni 21%"}, {"frequency_cm-1": 320, "symmetry": "B3g", "relative_intensity": null, "raman_active": true, "kinetic_energy": "O 79%, V 19%"}, {"frequency_cm-1": 324, "symmetry": "B2g", "relative_intensity": null, "raman_active": true, "kinetic_energy": "O 75%, V 16%"}, {"frequency_cm-1": 327, "symmetry": "B1u (∥ c)", "relative_intensity": 0, "raman_active": false, "kinetic_energy": "O 48%, Ni 24%, V 20%"}, {"frequency_cm-1": 328, "symmetry": "B1g", "relative_intensity": null, "raman_active": true, "kinetic_energy": "O 76%, V 20%"}, {"frequency_cm-1": 332, "symmetry": "B2u (∥ b)", "relative_intensity": 48, "raman_active": false, "kinetic_energy": "O 72%"}, {"frequency_cm-1": 349, "symmetry": "Au", "relative_intensity": null, "raman_active": false, "kinetic_energy": "O 71%, V 18%"}, {"frequency_cm-1": 353, "symmetry": "B1g", "relative_intensity": null, "raman_active": true, "kinetic_energy": "O 79%, Ca 19%"}, {"frequency_cm-1": 355, "symmetry": "Au", "relative_intensity": null, "raman_active": false, "kinetic_energy": "O 79%, Ca 16%"}, {"frequency_cm-1": 360, "symmetry": "B3g", "relative_intensity": null, "raman_active": true, "kinetic_energy": "O 69%, Ca 26%"}, {"frequency_cm-1": 366, "symmetry": "B1u (∥ c)", "relative_intensity": 1, "raman_active": false, "kinetic_energy": "O 53%, Ni 19%"}, {"frequency_cm-1": 366, "symmetry": "B3u (∥ a)", "relative_intensity": 3, "raman_active": false, "kinetic_energy": "O 57%, V 19%"}, {"frequency_cm-1": 369, "symmetry": "B2u (∥ b)", "relative_intensity": 7, "raman_active": false, "kinetic_energy": "O 69%"}, {"frequency_cm-1": 373, "symmetry": "B1g", "relative_intensity": null, "raman_active": true, "kinetic_energy": "O 69%, V 24%"}, {"frequency_cm-1": 375, "symmetry": "B3g", "relative_intensity": null, "raman_active": true, "kinetic_energy": "O 66%, V 26%"}, {"frequency_cm-1": 376, "symmetry": "B2u (∥ b)", "relative_intensity": 18, "raman_active": false, "kinetic_energy": "O 81%"}, {"frequency_cm-1": 376, "symmetry": "Au", "relative_intensity": null, "raman_active": false, "kinetic_energy": "O 88%"}, {"frequency_cm-1": 377, "symmetry": "Ag", "relative_intensity": null, "raman_active": true, "kinetic_energy": "V 49%, O 41%"}, {"frequency_cm-1": 386, "symmetry": "B1g", "relative_intensity": null, "raman_active": true, "kinetic_energy": "O 88%"}, {"frequency_cm-1": 387, "symmetry": "B3u (∥ a)", "relative_intensity": 46, "raman_active": false, "kinetic_energy": "V 47%, O 47%"}, {"frequency_cm-1": 391, "symmetry": "Au", "relative_intensity": null, "raman_active": false, "kinetic_energy": "O 81%"}, {"frequency_cm-1": 391, "symmetry": "B3g", "relative_intensity": null, "raman_active": true, "kinetic_energy": "O 98%"}, {"frequency_cm-1": 397, "symmetry": "B2u (∥ b)", "relative_intensity": 3, "raman_active": false, "kinetic_energy": "O 88%"}, {"frequency_cm-1": 398, "symmetry": "B2g", "relative_intensity": null, "raman_active": true, "kinetic_energy": "O 47%, V 36%, P 16%"}, {"frequency_cm-1": 410, "symmetry": "Au", "relative_intensity": null, "raman_active": false, "kinetic_energy": "O 70%, P 15%"}, {"frequency_cm-1": 412, "symmetry": "B2u (∥ b)", "relative_intensity": 4, "raman_active": false, "kinetic_energy": "O 75%"}, {"frequency_cm-1": 418, "symmetry": "B1u (∥ c)", "relative_intensity": 9, "raman_active": false, "kinetic_energy": "O 58%, V 38%"}, {"frequency_cm-1": 439, "symmetry": "B1g", "relative_intensity": null, "raman_active": true, "kinetic_energy": "O 95%"}, {"frequency_cm-1": 439, "symmetry": "B3g", "relative_intensity": null, "raman_active": true, "kinetic_energy": "O 94%"}, {"frequency_cm-1": 440, "symmetry": "Ag", "relative_intensity": null, "raman_active": true, "kinetic_energy": "O 87%"}, {"frequency_cm-1": 446, "symmetry": "B2g", "relative_intensity": null, "raman_active": true, "kinetic_energy": "O 76%"}, {"frequency_cm-1": 452, "symmetry": "B1u (∥ c)", "relative_intensity": 0, "raman_active": false, "kinetic_energy": "O 76%"}, {"frequency_cm-1": 461, "symmetry": "B3u (∥ a)", "relative_intensity": 6, "raman_active": false, "kinetic_energy": "O 79%"}, {"frequency_cm-1": 509, "symmetry": "B2g", "relative_intensity": null, "raman_active": true, "kinetic_energy": "O 91%"}, {"frequency_cm-1": 512, "symmetry": "B3u (∥ a)", "relative_intensity": 0, "raman_active": false, "kinetic_energy": "O 92%"}, {"frequency_cm-1": 516, "symmetry": "Ag", "relative_intensity": null, "raman_active": true, "kinetic_energy": "O 89%"}, {"frequency_cm-1": 519, "symmetry": "B1u (∥ c)", "relative_intensity": 4, "raman_active": false, "kinetic_energy": "O 81%"}, {"frequency_cm-1": 552, "symmetry": "B1u (∥ c)", "relative_intensity": 6, "raman_active": false, "kinetic_energy": "O 73%, P 24%"}, {"frequency_cm-1": 553, "symmetry": "B2g", "relative_intensity": null, "raman_active": true, "kinetic_energy": "O 75%, P 24%"}, {"frequency_cm-1": 558, "symmetry": "Ag", "relative_intensity": null, "raman_active": true, "kinetic_energy": "O 74%, P 20%"}, {"frequency_cm-1": 563, "symmetry": "B3u (∥ a)", "relative_intensity": 8, "raman_active": false, "kinetic_energy": "O 70%, P 21%"}, {"frequency_cm-1": 569, "symmetry": "B3g", "relative_intensity": null, "raman_active": true, "kinetic_energy": "O 73%, P 26%"}, {"frequency_cm-1": 577, "symmetry": "B1g", "relative_intensity": null, "raman_active": true, "kinetic_energy": "O 75%, P 23%"}, {"frequency_cm-1": 578, "symmetry": "B2u (∥ b)", "relative_intensity": 6, "raman_active": false, "kinetic_energy": "O 72%, P 24%"}, {"frequency_cm-1": 578, "symmetry": "B3u (∥ a)", "relative_intensity": 0, "raman_active": false, "kinetic_energy": "O 73%, P 24%"}, {"frequency_cm-1": 579, "symmetry": "Ag", "relative_intensity": null, "raman_active": true, "kinetic_energy": "O 74%, P 24%"}, {"frequency_cm-1": 582, "symmetry": "Au", "relative_intensity": null, "raman_active": false, "kinetic_energy": "O 74%, P 22%"}, {"frequency_cm-1": 585, "symmetry": "B2g", "relative_intensity": null, "raman_active": true, "kinetic_energy": "O 74%, P 20%"}, {"frequency_cm-1": 586, "symmetry": "B2u (∥ b)", "relative_intensity": 9, "raman_active": false, "kinetic_energy": "O 75%, P 19%"}, {"frequency_cm-1": 589, "symmetry": "B1u (∥ c)", "relative_intensity": 0, "raman_active": false, "kinetic_energy": "O 67%, P 23%"}, {"frequency_cm-1": 590, "symmetry": "Au", "relative_intensity": null, "raman_active": false, "kinetic_energy": "O 74%, P 19%"}, {"frequency_cm-1": 592, "symmetry": "B1g", "relative_intensity": null, "raman_active": true, "kinetic_energy": "O 79%, P 18%"}, {"frequency_cm-1": 593, "symmetry": "B3g", "relative_intensity": null, "raman_active": true, "kinetic_energy": "O 79%, P 18%"}, {"frequency_cm-1": 613, "symmetry": "Ag", "relative_intensity": null, "raman_active": true, "kinetic_energy": "O 77%, P 23%"}, {"frequency_cm-1": 620, "symmetry": "B3u (∥ a)", "relative_intensity": 34, "raman_active": false, "kinetic_energy": "O 74%, P 23%"}, {"frequency_cm-1": 622, "symmetry": "B1u (∥ c)", "relative_intensity": 1, "raman_active": false, "kinetic_energy": "O 77%, P 20%"}, {"frequency_cm-1": 649, "symmetry": "B3u (∥ a)", "relative_intensity": 1, "raman_active": false, "kinetic_energy": "O 68%, P 30%"}, {"frequency_cm-1": 652, "symmetry": "B2g", "relative_intensity": null, "raman_active": true, "kinetic_energy": "O 78%, P 19%"}, {"frequency_cm-1": 658, "symmetry": "B1u (∥ c)", "relative_intensity": 0, "raman_active": false, "kinetic_energy": "O 73%, P 26%"}, {"frequency_cm-1": 664, "symmetry": "Ag", "relative_intensity": null, "raman_active": true, "kinetic_energy": "O 67%, P 25%"}, {"frequency_cm-1": 668, "symmetry": "B2g", "relative_intensity": null, "raman_active": true, "kinetic_energy": "O 74%, P 18%"}, {"frequency_cm-1": 831, "symmetry": "B1u (∥ c)", "relative_intensity": 58, "raman_active": false, "kinetic_energy": "O 79%, V 18%"}, {"frequency_cm-1": 832, "symmetry": "B3u (∥ a)", "relative_intensity": 5, "raman_active": false, "kinetic_energy": "O 79%, V 18%"}, {"frequency_cm-1": 835, "symmetry": "Ag", "relative_intensity": null, "raman_active": true, "kinetic_energy": "O 79%, V 17%"}, {"frequency_cm-1": 847, "symmetry": "B2g", "relative_intensity": null, "raman_active": true, "kinetic_energy": "O 77%, V 18%"}, {"frequency_cm-1": 937, "symmetry": "B1u (∥ c)", "relative_intensity": 17, "raman_active": false, "kinetic_energy": "O 82%, P 17%", "motion": "stretches P–O"}, {"frequency_cm-1": 937, "symmetry": "Ag", "relative_intensity": null, "raman_active": true, "kinetic_energy": "O 85%", "motion": "stretches P–O"}, {"frequency_cm-1": 945, "symmetry": "B2g", "relative_intensity": null, "raman_active": true, "kinetic_energy": "O 94%", "motion": "stretches P–O"}, {"frequency_cm-1": 946, "symmetry": "B3u (∥ a)", "relative_intensity": 1, "raman_active": false, "kinetic_energy": "O 93%", "motion": "stretches P–O"}, {"frequency_cm-1": 962, "symmetry": "Ag", "relative_intensity": null, "raman_active": true, "kinetic_energy": "O 72%, P 27%", "motion": "stretches P–O"}, {"frequency_cm-1": 962, "symmetry": "B1u (∥ c)", "relative_intensity": 32, "raman_active": false, "kinetic_energy": "O 75%, P 24%", "motion": "stretches P–O"}, {"frequency_cm-1": 975, "symmetry": "B3u (∥ a)", "relative_intensity": 0, "raman_active": false, "kinetic_energy": "O 65%, P 34%", "motion": "stretches P–O"}, {"frequency_cm-1": 977, "symmetry": "B2g", "relative_intensity": null, "raman_active": true, "kinetic_energy": "O 64%, P 35%", "motion": "stretches P–O"}, {"frequency_cm-1": 980, "symmetry": "B2u (∥ b)", "relative_intensity": 100, "raman_active": false, "kinetic_energy": "O 58%, P 41%", "motion": "stretches P–O"}, {"frequency_cm-1": 981, "symmetry": "Au", "relative_intensity": null, "raman_active": false, "kinetic_energy": "O 59%, P 41%", "motion": "stretches P–O"}, {"frequency_cm-1": 983, "symmetry": "B3g", "relative_intensity": null, "raman_active": true, "kinetic_energy": "O 58%, P 42%", "motion": "stretches P–O"}, {"frequency_cm-1": 983, "symmetry": "B1g", "relative_intensity": null, "raman_active": true, "kinetic_energy": "O 58%, P 41%", "motion": "stretches P–O"}, {"frequency_cm-1": 1009, "symmetry": "Ag", "relative_intensity": null, "raman_active": true, "kinetic_energy": "O 85%", "motion": "stretches P–O"}, {"frequency_cm-1": 1013, "symmetry": "B2g", "relative_intensity": null, "raman_active": true, "kinetic_energy": "O 86%", "motion": "stretches P–O"}, {"frequency_cm-1": 1014, "symmetry": "B1u (∥ c)", "relative_intensity": 0, "raman_active": false, "kinetic_energy": "O 91%", "motion": "stretches P–O"}, {"frequency_cm-1": 1015, "symmetry": "B3u (∥ a)", "relative_intensity": 10, "raman_active": false, "kinetic_energy": "O 91%", "motion": "stretches P–O"}, {"frequency_cm-1": 1041, "symmetry": "Ag", "relative_intensity": null, "raman_active": true, "kinetic_energy": "O 63%, P 36%", "motion": "stretches P–O"}, {"frequency_cm-1": 1053, "symmetry": "B1u (∥ c)", "relative_intensity": 0, "raman_active": false, "kinetic_energy": "O 64%, P 36%", "motion": "stretches P–O"}, {"frequency_cm-1": 1058, "symmetry": "B3u (∥ a)", "relative_intensity": 67, "raman_active": false, "kinetic_energy": "O 62%, P 38%", "motion": "stretches P–O"}, {"frequency_cm-1": 1067, "symmetry": "B1u (∥ c)", "relative_intensity": 53, "raman_active": false, "kinetic_energy": "O 62%, P 38%", "motion": "stretches P–O"}, {"frequency_cm-1": 1072, "symmetry": "B3u (∥ a)", "relative_intensity": 31, "raman_active": false, "kinetic_energy": "O 62%, P 38%", "motion": "stretches P–O"}, {"frequency_cm-1": 1075, "symmetry": "B2g", "relative_intensity": null, "raman_active": true, "kinetic_energy": "O 65%, P 35%", "motion": "stretches P–O"}, {"frequency_cm-1": 1077, "symmetry": "B2u (∥ b)", "relative_intensity": 55, "raman_active": false, "kinetic_energy": "O 57%, P 43%", "motion": "stretches P–O"}, {"frequency_cm-1": 1078, "symmetry": "Au", "relative_intensity": null, "raman_active": false, "kinetic_energy": "O 57%, P 43%", "motion": "stretches P–O"}, {"frequency_cm-1": 1090, "symmetry": "B3g", "relative_intensity": null, "raman_active": true, "kinetic_energy": "O 57%, P 43%", "motion": "stretches P–O"}, {"frequency_cm-1": 1091, "symmetry": "B1g", "relative_intensity": null, "raman_active": true, "kinetic_energy": "O 57%, P 43%", "motion": "stretches P–O"}, {"frequency_cm-1": 1105, "symmetry": "Ag", "relative_intensity": null, "raman_active": true, "kinetic_energy": "O 68%, P 31%", "motion": "stretches P–O"}, {"frequency_cm-1": 1127, "symmetry": "B2g", "relative_intensity": null, "raman_active": true, "kinetic_energy": "O 72%, P 28%", "motion": "stretches P–O"}, {"frequency_cm-1": 1132, "symmetry": "Ag", "relative_intensity": null, "raman_active": true, "kinetic_energy": "O 68%, P 31%", "motion": "stretches P–O"}, {"frequency_cm-1": 1139, "symmetry": "B2g", "relative_intensity": null, "raman_active": true, "kinetic_energy": "O 59%, P 41%", "motion": "stretches P–O"}, {"frequency_cm-1": 1178, "symmetry": "B3u (∥ a)", "relative_intensity": 35, "raman_active": false, "kinetic_energy": "O 70%, P 30%", "motion": "stretches P–O"}, {"frequency_cm-1": 1217, "symmetry": "B1u (∥ c)", "relative_intensity": 32, "raman_active": false, "kinetic_energy": "O 68%, P 31%", "motion": "stretches P–O"}]}, "ground_state": {"method": "r²SCAN+U", "program": "dft", "energy_above_hull_meV_per_atom": 0, "magnetic_order": "antiferromagnetic"}, "notes_on_the_results": {"notes": ["The Born charges, as means over directions and each element's atoms, are 2.55 for Ca, 2.30 for Ni, 4.35 for V, 3.79 for P and −1.86 for O. A line's dipole needn't follow from the mean Born charges, since their principal values run from 2.32 to 4.92 for P and from −4.33 to −0.80 for O."]}, "run_times": {"this_property": ["r²SCAN+U finite-difference Γ-point phonons with their ground state (112 atoms, 12 k-points, spin-polarised): 2.0 h on 16 vCPUs (AMD EPYC).", "r²SCAN+U single point with Berry-phase polarisation, 103 runs (112 atoms, 20 k-points, spin-polarised): 1.9 to 8.4 min each on 16 vCPUs, summing to 6.8 h.", "HSE06 single point (112 atoms, 4 k-points, spin-polarised): 64 min on 32 vCPUs (AMD EPYC).", "HSE06 DFPT permittivity and Born charges with their ground state (112 atoms, 4 k-points, further k-points of its own for the field's response, spin-polarised): 32 min on 32 vCPUs (AMD EPYC).", "Together these used 192 vCPU-hours."]}}